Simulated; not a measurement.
{"formula": "Na2PbReCl8", "space_group": "P2/m", "property": "relaxed structure and formation energy", "method": {"name": "r²SCAN+rVV10", "program": "dft"}, "notes": ["A learned potential took the relaxation's first steps, and DFT finished it. No distortion of lower symmetry was looked for, except any that an order of spins or orbitals brings, so the crystal may be unstable against one.", "The values with spin–orbit coupling rest on a further run, with no atom moved and the spins started along c. All the others leave it out. In our tests on four compounds of Pb, formation energies lay 0.12 eV per atom below measured enthalpies on average without the coupling, and 0.03 below with it.", "The hull is built from a list of measured and predicted phases of these elements, in the same method. Most of those were relaxed by a learned potential and then loosely by DFT, which in a few left the potential's cell as it was.", "In our tests the cohesive energies of 22 transition metals missed by 0.4 eV per atom on average, and a compound carries its elements' errors in proportion.", "Without spin–orbit coupling, which lowers free atoms of Tl, Pb, Bi and Po, the cohesive energy is too high.", "A label such as Cl1 counts that element's sites, in the structure's order.", "The formation energy is relative to bcc Na, fcc Pb, hcp Re and Cl₂ molecules.", "Our list of phases has no other structure of this formula, so none was compared.", "Its gap is called direct or indirect in the zone of the magnetic cell, which is twice as large as the crystal's primitive cell and folds its bands.", "Without a U, the gap in r²SCAN+rVV10 of a compound with moments on an open d shell can be several times too narrow.", "With spin–orbit coupling a gap in r²SCAN+rVV10 is usually too narrow, so it needn't be nearer the real one than the gap without.", "The magnetic orders were compared without spin–orbit coupling, which is strong on Re, and can change which is lowest.", "r²SCAN+rVV10 can choose the wrong magnetic order, or give one to a crystal that really has none."], "values": {"formation_energy_eV_per_atom": -1.411, "energy_above_hull_meV_per_atom": 79, "cohesive_energy_eV_per_atom": 3.4, "band_gap_eV": 1.56, "gap_is_direct": false, "least_direct_gap_eV": 1.59, "density_g_per_cm3": 3.81, "volume_Å3_per_atom": 26.27, "magnetic_order": "antiferromagnetic", "kind_of_order_is_decided_in_this_method": true, "net_moment_μB_per_formula_unit": 0.0, "formation_energy_with_spin_orbit_eV_per_atom": -1.38, "band_gap_with_spin_orbit_eV": 1.44, "dimensions_of_bonding": 3, "is_polar": false, "nearest_neighbours_Å": {"Re–Cl": 2.37, "Na–Cl": 2.67, "Pb–Cl": 2.74}, "neighbours": {"Na": "6 Cl (2 at 2.67, 2 at 2.83 and 2 at 2.88 Å) [NaCl₆ octahedron, angles 77 to 98°]", "Pb": "6 Cl (2 at 2.74 and 4 at 2.96 Å) [PbCl₆ octahedron, angles 69 to 111°]", "Re": "6 Cl at 2.37 Å [ReCl₆ octahedron]", "Cl1": "2 Na at 2.67 Å and 1 Pb at 2.74 Å", "Cl2": "1 Re at 2.37 Å and 2 Na at 2.88 Å", "Cl3": "1 Re at 2.37 Å, 1 Na at 2.83 Å and 1 Pb at 2.96 Å"}, "lowest_mixture_of_other_formulas": [{"formula": "Na2ReCl6", "space_group": "P2_1/c", "share_of_atoms": 0.75, "formation_energy_eV_per_atom": -1.499, "structure_is_from": "Alexandria"}, {"formula": "PbCl2", "space_group": "Pnma", "share_of_atoms": 0.25, "formation_energy_eV_per_atom": -1.464, "structure_is_from": "the Materials Project"}], "energy_above_that_mixture_meV_per_atom": 79}, "structure": {"cell": {"a": 6.092, "b": 8.226, "c": 6.293, "beta": 91.12}, "sites": [["Na", "2i", 0, 0.2534, 0], ["Pb", "1g", 0.5, 0, 0.5], ["Re", "1h", 0.5, 0.5, 0.5], ["Cl", "2m", 0.2326, 0, 0.1444], ["Cl", "2n", 0.2758, 0.5, 0.1889], ["Cl", "4o", 0.2737, 0.2963, 0.6463]], "relaxed_in": "r²SCAN+rVV10", "before_relaxation": {"source": "a calculated one from the Alexandria database", "space_group": "P2/m", "cell": {"a": 6.298, "b": 8.362, "c": 6.547, "beta": 92.47}, "sites": [["Na", "2i", 0, 0.251, 0], ["Pb", "1g", 0.5, 0, 0.5], ["Re", "1h", 0.5, 0.5, 0.5], ["Cl", "2m", 0.2206, 0, 0.1614], ["Cl", "2n", 0.2667, 0.5, 0.2039], ["Cl", "4o", 0.2892, 0.2976, 0.6483]]}}, "notes_on_the_results": {"notes": ["Through its 6 Cl, Na shares edges with 2 Na, and corners with 4 Pb and 4 Re. Through its 6 Cl, Pb shares edges with 2 Re, and corners with 8 Na. Through its 6 Cl, Re shares edges with 2 Pb, and corners with 8 Na."], "on_the_method": {"known_error": "On compounds with a large volume per atom in our tests, it missed measured formation enthalpies by 0.06 eV per atom and volumes by 1.7% on average. Its competing phases and elements may have used any of our builds. Put on one zero, their energies agreed within 0.13 meV per atom in nine of ten, but about one magnetic run in fifty ended in another state."}}, "run_times": {"relaxation_and_ground_state": ["The learned potential PET-MAD, first guess at the structure, which DFT may not use (12 atoms): 19 s on 4 vCPUs (Intel Xeon).", "r²SCAN+rVV10 single point, 5 runs (12 atoms): from 8 s (36 k-points, light settings) to 20 s (36 k-points, spin-polarised) on 4 vCPUs (Intel Xeon), summing to 71 s.", "r²SCAN+rVV10 single point, 10 runs (spin-polarised): from 7 s (24 atoms, 16 k-points, light settings) to 30 s (24 atoms, 75 k-points) on 16 vCPUs (Intel Xeon), summing to 2.3 min.", "r²SCAN+rVV10 relaxation (12 atoms, 36 k-points, spin-polarised, 5 steps): 13 s on 16 vCPUs (Intel Xeon).", "r²SCAN+rVV10 single point with band energies, 3 runs (24 atoms, spin-polarised): from 14 s (12 k-points, bands at 11 k-points) to 50 s (75 k-points, bands at 42 k-points) on 16 vCPUs (Intel Xeon), summing to 1.8 min.", "r²SCAN+rVV10+SOC single point with band energies, 2 runs (24 atoms, 12 k-points): 47 s (with a search for the band edges over many further k-points) and 70 s (bands at 11 k-points) on 16 vCPUs (Intel Xeon).", "Together these used 1.8 vCPU-hours."]}}